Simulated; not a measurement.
{"series": "Scattering at Cu(111), under a thin layer or a sheet", "what_changes": "the layer", "about": "These values are gathered from the members' own records, and the series may have further members that aren't given here. A pair of members is compared in the methods that have both. The methods disagree on it if two put it in opposite orders, each by more than any stated margin, and it's otherwise too close to tell if one is within that margin. Signs are counted likewise. A percentage is null where the mean size is within the margin. Agreement between methods doesn't show that they're right.", "quantities": [{"quantity": "drift_lost", "methods_and_checks": ["Plane-wave PAW DFT in the DFT code gave the probabilities with which the face reflects each Bloch state at the Fermi level of a half-infinite crystal into each other one. Boltzmann's equation then gave what that costs a current along the face, with the crystal's own band velocities and one mean free path for all states. Nothing is fitted. Structures were relaxed in r²SCAN (with rVV10 under a sheet), in cells about 1 nm wide, but for steps and ordered layers. A learned potential first relaxed any defects and roughness, and annealed or melted any cover that was laid at random, which may have ordered. All methods share those structures. Faces and their endings were chosen by their geometry, and not by their energies. drift_lost is 0 for a face that keeps every electron's velocity along it, and 1 for a diffuse one, and it passes 1 where electrons are turned back. One minus it is the specularity that gives a thick film the same resistivity under Fuchs' boundary condition on this crystal's own Fermi surface. That isn't the one that the free-electron formula would fit, nor the share that keeps its wavevector. The added resistivity times the thickness is for one such face on a film that is much thicker than the mean free path, and doesn't depend on that path. Both are means over the current's directions in the face, unless one is named. A point defect's cross-section is the rise in drift_lost over the flat bare face's, times the area for each defect. The atoms are frozen. Left out are roughness on scales beyond the cell, any conduction by surface states or by a covering layer itself, collisions while an electron lingers at the face, and a thin film's own quantised bands. This method missed its lab check. The main method differed from 14 measured rises in resistivity of thin single-crystal films, of 6 elemental metals, by a factor of 1.8 on average (all too low), with a guessed roughness or cover and the other face diffuse. In the one magnet it was over fourfold too low. It differed from 12 measured effects of covering or roughening a face by a factor of 2.0 on average, and on differences between one metal's covers did hardly better than predicting none. Nearly all of those measurements are from one laboratory. No compound has a firm check. Earlier calculations of scattering at faces missed too. For adsorbates in eight small cells, a cutoff of 570 eV, a thicker slab and a denser self-consistent mesh each moved drift_lost by at most 1.5%, four times the summed k-points by at most 3% (but one bare face's by 7%), and a deeper and finer relaxation by at most 6%. Cells 1.5 times as wide moved it by at most 3% for four rough faces and by +13% for an oxidised one, and raised four lone adsorbates' cross-sections by 0 to 23%. A smearing of 0.2 eV can itself change a face's reflections. Quantum wave packets, in tight-binding models fitted to DFT, were run on wide unrelaxed films 4 to 10 nm thick, with a lifetime of 15 fs. Their rise over the bulk's resistivity was the following multiple of this model's for the same finite film: 1.07 to 1.4 for rough Cu(111) and Cu(100), 1.4 to 1.6 for rough Rh(111), 1.6 to 2.4 for rough Mo(100), 0.8 to 0.9 for flat Cu(111), 1.2 to 1.3 for flat Rh(111), and 1.6 to 1.9 for flat Mo(100). On flat Cu(100) they gave a rise of 2 to 4%, where this model gives under 0.5%."], "members": [{"member": "flat and bare", "r²SCAN": 0.199, "PBEsol": 0.201, "LAK": 0.203}, {"member": "a sheet of graphene", "note": "To fit this cell, the sheet's lattice was aligned with the face's shortest vector, and strained by +2.8%. A real sheet may have another angle and a longer moiré, and scatter otherwise. The layer was given the face's own period, so it can change no wavevector along it, as one with a moiré or with disorder could. On Cu(111) at most one state arrives with each such wavevector, so every such layer has the bare face's value by construction.", "r²SCAN": 0.199, "PBEsol": 0.201, "LAK": 0.203}, {"member": "a sheet of hexagonal BN", "note": "To fit this cell, the sheet's lattice was aligned with the face's shortest vector, and strained by +1.0%. A real sheet may have another angle and a longer moiré, and scatter otherwise. The layer was given the face's own period, so it can change no wavevector along it, as one with a moiré or with disorder could. On Cu(111) at most one state arrives with each such wavevector, so every such layer has the bare face's value by construction.", "r²SCAN": 0.199, "PBEsol": 0.201, "LAK": 0.203}, {"member": "a thin quenched layer of Al2O3", "note": "Its two samples' drift_lost differs by 0.08.", "r²SCAN": 0.646, "PBEsol": 0.633, "LAK": 0.662}, {"member": "a thin quenched layer of AlN", "note": "Sample 1 of the layer is at least partly crystalline: in its most ordered slice of 16 heavy atoms, the strongest Bragg peak off the normal is 1.00 of the way from that of random places to a lattice's. Its two samples' drift_lost differs by 0.36. Its own record has a further doubt.", "r²SCAN": 0.602, "PBEsol": 0.599, "LAK": 0.612}, {"member": "a thin quenched layer of Co"}, {"member": "a thin quenched layer of Cu2O", "note": "Its two samples' drift_lost differs by 0.07.", "r²SCAN": 0.637, "PBEsol": 0.638, "LAK": 0.641}, {"member": "a thin quenched layer of Ru", "note": "So thin a metal can crystallise as it cools, and its scattering then hangs on how its count of atoms fits the cell. Here each sample formed planes, of 13+13+1 atoms.", "r²SCAN": 0.699, "PBEsol": 0.708, "LAK": 0.696}, {"member": "a thin quenched layer of Si3N4", "r²SCAN": 0.92, "PBEsol": 0.926, "LAK": 0.908}, {"member": "a thin quenched layer of SiC", "note": "Its two samples' drift_lost differs by 0.06.", "r²SCAN": 1.061, "PBEsol": 1.057, "LAK": 1.059}, {"member": "a thin quenched layer of SiO2"}, {"member": "a thin quenched layer of SiO2 with about 4 more O atoms on each nm²"}, {"member": "a thin quenched layer of SiOCH", "note": "Its two samples' drift_lost differs by 0.08.", "r²SCAN": 0.981, "PBEsol": 0.965, "LAK": 0.985}, {"member": "a thin quenched layer of Ta", "note": "So thin a metal can crystallise as it cools, and its scattering then hangs on how its count of atoms fits the cell. Here one sample formed planes, of 11+1+11 atoms. Its two samples' drift_lost differs by 0.18.", "r²SCAN": 0.856, "PBEsol": 0.867, "LAK": 0.847}, {"member": "a thin quenched layer of TaN"}, {"member": "a thin quenched layer of Ti", "note": "So thin a metal can crystallise as it cools, and its scattering then hangs on how its count of atoms fits the cell. Here each sample formed planes, of 12+11 atoms. Its two samples' drift_lost differs by 0.10. Its own record has a further doubt.", "r²SCAN": 0.751, "PBEsol": 0.783, "LAK": 0.743}, {"member": "a thin quenched layer of TiN", "note": "So thin a layer of TiN can crystallise as it cools, and its scattering then hangs on how its count of atoms fits the cell. Here one sample formed planes, of 18+17+2+1 atoms. Sample 1 of the layer is at least partly crystalline: in its most ordered slice of 16 heavy atoms, the strongest Bragg peak off the normal is 0.98 of the way from that of random places to a lattice's. Its two samples' drift_lost differs by 0.11.", "r²SCAN": 0.897, "PBEsol": 0.894, "LAK": 0.904}]}]}